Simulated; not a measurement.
{"formula": "Sr4As2O", "space_group": "I4/mmm", "property": "point defect", "of": {"defect": "Fe on Sr's site", "site": ["Sr", "4c", 0, 0.5, 0]}, "method": {"name": "r²SCAN+rVV10 supercell at one k-point, searched from several starting structures in PBEsol, relaxed in VASP, given its energies by single points in our DFT code, corrected for its size, and set against HSE06's band edges", "program": "VASP 6.6.1 for the supercells' structures, with our DFT code for their energies, our DFT code for the band edges and the permittivity, and pydefect 0.10.1 for the correction", "known_error": "Twenty-nine levels of Ti to Cu, nearly all in tetrahedral semiconductors, were 0.2 eV from measured ones on average, but both in gaps of over 3.5 eV were 0.8 too high; formation energies were 0.5 eV off for Schottky and Frenkel pairs, nearly all in halides, and a like calculation of neutral oxygen vacancies was 0.8 eV off. All those tests but the oxygen vacancies' had VASP's energies for the supercells, and not our DFT code's. The cells weren't relaxed again in our DFT code, which would usually change the energies only slightly. A capture's relaxation and emission peak are more sensitive to that."}, "notes": ["Charges from +2 to −2 were calculated, in a supercell of 56 atoms whose images lie 9.7 Å apart. There, at one mean-value k-point, away from Γ, VASP relaxed 32 defect structures with PBEsol, and then, with r²SCAN+rVV10, the best at each charge that the defect held. A relaxation stops, often at its first step in the second functional, once it is predicted to gain under 4 meV more in the first or 8 meV in the second, and that gain is counted. One that runs out of steps may have up to 50 meV left. The size correction (after Kumagai and Oba) uses a static permittivity of 25 to 44 by axis. Of two sites it is on the one that is lowest at a charge of 0, by 0.36 eV in PBEsol. Its other charges were started only there, and on another site its levels may differ.", "Where Fe has a partly filled d or f shell, its levels are less sure, since r²SCAN misplaces such a shell.", "O₂ is taken as no richer than at 1000 K and 1 bar, and all else is at 0 K.", "The remaining notes are on the crystal's structure and ground state.", "The gap in r²SCAN+rVV10 is typically 20 to 30% too narrow, by our tests."], "caution": "Some of these results are doubtful; see the notes after them.", "values": {"host_band_gap_eV": 1.83, "stable_charges": [1, 0, -1], "transition_levels": [{"charges": "+1/0", "above_valence_band_eV": 0.41, "below_conduction_band_eV": 1.43}, {"charges": "0/-1", "above_valence_band_eV": 1.72, "below_conduction_band_eV": 0.11}], "formation_energy_with_fermi_level_at_valence_band_top_eV": {"+1": 1.18, "0": 1.58, "-1": 3.3, "-2": 5.8}, "formation_energy_with_fermi_level_in_mid_gap_eV": 1.58, "growth_for_these_energies": {"favours_the_defect": "most", "chemical_potentials_from_elements_at_0_K_eV": {"Fe": 0.0, "Sr": -1.9}, "in_equilibrium_with": ["elemental Fe", "solid SrO from the Materials Project", "solid SrAs from the Materials Project"]}, "unpaired_electrons": {"+1": 5, "0": 4, "-1": 3}, "capture_of_a_carrier": {"charge_before": 1, "captures": "electron", "zero_phonon_line_eV": 1.42, "relaxation_energy_eV": 0.51, "mean_phonon_energy_meV": 25, "huang_rhys_factor": null, "classical_barrier_to_nonradiative_capture_eV": null, "emission_peak_if_radiative_eV": 0.91, "emission_width_at_300_K_eV": 0.4}}, "structure": {"cell": {"a": 4.827, "c": 16.284}, "sites": [["Sr", "4c", 0, 0.5, 0], ["Sr", "4e", 0, 0, 0.1731], ["As", "4e", 0, 0, 0.364], ["O", "2a", 0, 0, 0]], "relaxed_in": "r²SCAN+rVV10", "starting_structure": "a calculated one from the Materials Project"}, "ground_state": {"method": "r²SCAN+rVV10", "program": "our DFT code", "energy_above_hull_meV_per_atom": 0, "magnetic_order": "none"}, "notes_on_the_results": {"notes": ["Aligned by the mean electrostatic potential, HSE06's valence-band top lies 0.24 eV below r²SCAN+rVV10's, and its conduction-band bottom 0.10 eV above r²SCAN+rVV10's, whose gap is 1.49 eV with the supercell's settings. Unless it is said below, a deep level stays put while those edges move, so its depth changes by that edge's shift.", "The formation energies and levels are from single points in our DFT code with r²SCAN+rVV10, at the same k-point, on the structures that VASP relaxed: the perfect cell's and the defect's at charges of +2, +1, 0, −1 and −2. The elements' energies are our DFT code's too, as the chemical potentials are. The structures, the spins, the orbitals that decide which states count and the relaxation that follows a capture are VASP's. So are r²SCAN's own gap and band edges above.", "At a charge of 0, with four unpaired electrons and 92% of the atoms' spin on one Fe, it has 2 O at 1.97 Å and 4 As at 3.24 to 3.38 Å, where Sr had 2 O at 2.41 Å and 4 As at 3.28 Å. At a charge of −1, with three unpaired electrons and 97% of the atoms' spin on one Fe, it has 1 O at 2.10 Å and 2 As at 2.63 to 2.69 Å, where Sr had 2 O at 2.41 Å and 4 As at 3.28 Å (of which 2 As are now 4.06 to 4.10 Å away and 1 O is now 3.04 Å away), and lies 1.0 Å off the site. At a charge of +1, with five unpaired electrons and 86% of the atoms' spin on one Fe, it has 2 O at 2.01 Å and 2 As at 2.59 Å, where Sr had 2 O at 2.41 Å and 4 As at 3.28 Å (of which 2 As are now 3.99 Å away), and lies 0.7 Å off the site.", "At a charge of +1 the defect can capture an electron from the conduction-band bottom, which frees 1.42 eV. The atoms then move, by 8.2 amu^½ Å in mass-weighted distance, and give 0.51 eV to phonons, so the emission peaks at 0.91 eV. Of that relaxation, 0.16 eV is the correction for the cell's size, mostly for the ions' polarisation beyond it. The motion and its forces are only those within the cell. By the forces that set off that motion, the phonons' mean energy is 25 meV. That makes the band 0.27 eV wide at half its height in the cold, and 0.40 eV at 300 K. The classical barrier to capture and the Huang–Rhys factor are too sensitive to the small forces that were left on the initial structure to be given. Any error in HSE06's gap passes into these energies. Stiff modes rule the phonons' mean energy, and far softer ones the atoms' motion, so a Huang–Rhys factor made from that energy couldn't be trusted. This isn't the light of a transition within Fe's own d or f shells, which wasn't calculated. In our tests in GaN, this method's emission peaks were 0.15 to 0.9 eV too low.", "With the Fermi level at the valence-band top, the formation energy is 3.42 eV at a charge of +2. By these runs that charge is never stable, and in a larger cell the defect may not keep it.", "The level (0/−1) lies so near the conduction-band bottom that the charge −1 may not be stable. An electron that might trap itself beside it wasn't sought. Only the nearest neighbours are listed, so longer bonds may be left out."]}, "run_times": {"this_property": ["Our DFT code, r²SCAN single point, 2 runs (7 atoms): 6 s (75 k-points) and 7 s (243 k-points) on 4 vCPUs (AMD EPYC).", "Our DFT code, r²SCAN single point with band energies, 2 runs (7 atoms, 75 k-points): 6 s (bands at 6 k-points) and 13 s (bands at 39 k-points) on 4 vCPUs (AMD EPYC).", "Our DFT code, HSE06 single point with band energies (7 atoms, 75 k-points, bands at 1 k-point): 24 s on 16 vCPUs (AMD EPYC).", "Our DFT code, r²SCAN single point with band energies (7 atoms, 147 k-points, bands at 4 k-points): 8 s on 4 vCPUs (AMD EPYC).", "Our DFT code, r²SCAN DFPT Γ-point phonons, permittivity and Born charges with their ground state (7 atoms, 72 k-points, further k-points of its own for the field's response): 18 s on 16 vCPUs (AMD EPYC).", "Our DFT code, r²SCAN DFPT Γ-point phonons with their ground state (7 atoms, 392 k-points): 32 s on 16 vCPUs (AMD EPYC).", "pydefect, finite-size charge corrections, 33 runs: 2 to 4 s each on 4 vCPUs (AMD EPYC), summing to 88 s.", "Our DFT code, r²SCAN+rVV10 single point, 6 runs (56 atoms, 1 k-point): from 26 s to 4.6 min (spin-polarised, charged cell) on 4 vCPUs (Intel Xeon), summing to 16 min.", "Our DFT code, r²SCAN+rVV10 single point with band energies (7 atoms, 147 k-points, bands at 4 k-points): 19 s on 4 vCPUs (Intel Xeon).", "Its runs, timed or not, include those on the perfect crystal, and any on an element, but not those behind its hull of competing phases."]}}